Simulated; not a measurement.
{"step": "(CH3)2NNH2* → CH3N(CH2)NH2* + H*", "face": "Ir(111)", "about": "Part of a network of reactions for the thermal atomic layer deposition of Ir on itself. The slab was cut from the crystal at rev-vdW-DF2's lattice (a = 3.859 Å), and is 11.1 Å thick, with its lowest 67% of atoms held. In rev-vdW-DF2's tests of this slab with Cl, CO and an adatom, a finer k-mesh than the energies' moved an energy of adsorption by up to 0.02 eV (1.0%), a wider cell (where the site was the same) by 0.05 eV (2.3%), and more held layers by 0.06 eV (2.9%), where the percentages are of those energies' mean size.", "method": "Plane-wave PAW DFT in our DFT code. rev-vdW-DF2 made the structures and vibrations, from starts that learned potentials proposed, and r²SCAN+rVV10, optB88-vdW and RPBE are single points on those structures. optB88-vdW is close kin to rev-vdW-DF2, so their agreement shows little, and RPBE has no dispersion, so it binds large fragments too weakly. A star marks what is adsorbed. Each fragment is alone in its cell on a clean face, where a film that grows is crowded and rough. Energies are electronic, with no zero-point energy unless they say so. The slab is Ir96, with its lowest 64 atoms held, in a cell of 1.03 nm² by 30 Å, with a dipole correction. Its k-mesh is 2×2 shifted for structures and 3×3 shifted for energies, which are extrapolated from a Gaussian smearing of 0.2 eV. Each energy had a search for lower electronic states. rev-vdW-DF2's also tested for a magnet, and the other methods have spin only where it found one. Wavenumbers are with the slab held still, so by the reduced mass the stretch of a bond to one of its atoms is too low, by up to about half where that atom is much the lighter. Reactants and products are each at their lowest found, and apart, from runs that aren't among those timed here. Free molecules and solids were relaxed in rev-vdW-DF2 too, in cells and meshes of their own, and each method has one cutoff for them and the slab. Atoms count as bonded within 1.22 times the sum of their covalent radii plus 0.1 Å, and hollows of different stacking aren't told apart.", "search": "The learned potential PET-MAD began 18 scans and 40 guesses with the bonds half made, and refined the lowest, which it also tried at 24 other places. Another learned potential climbed from 32 copies of the lowest tops. DFT tried 3 of the lowest paths, and a lower one may exist. Moves between sites and conformers are taken to be faster than the step. One calculator jumped between all these structures, which is the likely cause of any warning on its trajectory's energy.", "known_errors": ["Against 15 barriers of small molecules on Ru, Rh, Ir and NiAl, derived from measurements (three are those of functionals that match molecular beams, one of them RPBE), the mean absolute error was 0.41 eV (46% of the mean size) in rev-vdW-DF2, 0.50 (55%) in r²SCAN+rVV10, 0.35 (39%) in optB88-vdW and 0.16 (18%) in RPBE. On average rev-vdW-DF2 put the 7 from the gas 0.56 eV (77%) too low, the 5 splittings on the surface 0.29 eV (31%) too low and the 3 recombinations 0.28 eV (22%) too high. In rev-vdW-DF2, 29 differences between them of over 0.2 eV (0.87 on average) were 58% off, and 86% had the right sign. So rev-vdW-DF2 missed our pass mark (0.2 eV and 25%, with differences under 50% off and 85% right in sign). RPBE met it. Trends between faces are barely tested. No measured case had a halogen, a precursor or a large ligand, or was on Mo or a silicide.", "A random 162 steps were searched again on PET-MAD alone, about three times as hard and from another seed. In rev-vdW-DF2 its top was over 0.1 eV lower (about 14% of a typical barrier) in 24, and that much higher in 11. Only 10 of the lower ones were converged saddles that lead to the products, and those were at most 0.5 eV lower.", "As a test of the program alone, VASP made r²SCAN+rVV10 single points on the same structures for 1099 steps of smaller fragments without spin. Its barriers differed from our DFT code's by a mean 0.004 eV (0.6% of their mean size), and by at most 0.03."], "outcome": "The top is a saddle that was converged on DFT's forces, with a negative curvature along its mode. DFT relaxations from its two sides gave the structures before and after it. Those could stop at 0.05 eV/Å, so either may be a shelf and no true minimum.", "top_above_the_reactants_eV": {"rev-vdW-DF2": 0.74, "r²SCAN+rVV10": 0.77, "optB88-vdW": 0.8, "RPBE": 0.68, "range": "0.12 eV, 16% of their mean size (0.06 eV without RPBE)"}, "top_above_the_free_molecule_eV": {"rev-vdW-DF2": -1.11, "r²SCAN+rVV10": -1.43, "optB88-vdW": -1.03, "RPBE": 0.22, "range": "1.65 eV, 174% of their mean size (0.40 eV without RPBE)", "signs": "differ, but only by RPBE's"}, "reaction_energy_eV": {"rev-vdW-DF2": -0.43, "r²SCAN+rVV10": -0.52, "optB88-vdW": -0.35, "RPBE": -0.29, "range": "0.23 eV, 58% of their mean size (0.17 eV without RPBE)", "signs": "agree"}, "rates": {"about": "By transition-state theory, at kT/h over the highest in free energy of the top and the two sides, with no tunnelling, diffusion or count of equivalent paths. Where two fragments meet, a constant is per site, and is to be multiplied by both coverages. The adsorbate's atoms vibrate harmonically on a rigid slab, with imaginary modes and those under 50 cm⁻¹ raised to that, which understates the entropy of what is loosely bound.", "°C": [200, 300, 400], "forward": {"rev-vdW-DF2_zero_point_change_to_the_top_eV": -0.17, "rev-vdW-DF2_prefactor_over_the_top_at_300_°C_per_s": "1.3e+13", "log10_rate_constant_per_s": {"rev-vdW-DF2": [7.0, 8.1, 8.9], "r²SCAN+rVV10": [6.7, 7.9, 8.7], "optB88-vdW": [6.3, 7.6, 8.4], "RPBE": [7.5, 8.6, 9.3], "range": [1.2, 1.0, 0.9], "range_without_RPBE": [0.7, 0.5, 0.5]}}, "backward": {"rev-vdW-DF2_zero_point_change_to_the_top_eV": -0.05, "rev-vdW-DF2_prefactor_over_the_top_at_300_°C_per_s": "4.6e+13", "log10_rate_constant_per_s": {"rev-vdW-DF2": [1.7, 3.9, 5.4], "r²SCAN+rVV10": [0.4, 2.8, 4.5], "optB88-vdW": [1.9, 4.0, 5.5], "RPBE": [3.8, 5.6, 6.8], "range": [3.4, 2.8, 2.3], "range_without_RPBE": [1.5, 1.2, 1.0]}}, "from_the_gas": {"about": "Of an ideal gas that is trapped at every collision, and then either leaves or takes this step, on 15 sites a nm².", "collisions_per_site_and_s_at_10_Pa": [10000.0, 9500.0, 8700.0], "log10_chance_per_collision": {"rev-vdW-DF2": [0.0, 0.0, 0.0], "r²SCAN+rVV10": [0.0, 0.0, 0.0], "optB88-vdW": [0.0, 0.0, 0.0], "RPBE": [-6.7, -6.3, -6.0], "range": [6.7, 6.3, 6.0], "range_without_RPBE": [0.0, 0.0, 0.0]}}}, "in_rev-vdW-DF2": {"apart": {"(CH3)2NNH2*": "N to 1 Ir (×2)", "CH3N(CH2)NH2*": "C to 1 Ir; N to 1 Ir (×2)", "H*": "H to 1 Ir"}, "along_the_path": {"before": {"eV_against_the_top_on_the_structures_mesh": -0.57, "parting_C6–H9_Å": 1.13, "bonded": "N to 1 Ir"}, "top": {"eV_against_the_top_on_the_structures_mesh": 0.0, "parting_C6–H9_Å": 1.52, "bonded": "C to 1 Ir; H to 1 Ir; N to 1 Ir"}, "after": {"eV_against_the_top_on_the_structures_mesh": -0.65, "parting_C6–H9_Å": 2.53, "bonded": "C to 1 Ir; H to 3 Ir; N to 1 Ir"}}, "at_the_top": {"bonds_to_the_slab_Å": {"C6–Ir(s)": [2.41], "H9–Ir(s)": [1.64], "N10–Ir(s)": [2.18]}, "own_bonds_Å": {"C1–N5": 1.45, "N5–C6": 1.42, "N5–N10": 1.44}, "bader_charge_e": 0.34, "bader_charges_e": {"C1": 0.32, "N5": -0.69, "C6": 0.28, "N10": -0.64}, "work_function_eV": {"clean": 5.75, "with_it": 4.2}, "d_band_centre_of_the_bonded_atoms_when_clean_eV": -2.13, "largest_move_of_a_slab_atom_Å": 0.14, "wavenumbers_cm-1": "791i 90 93 119 157 210 277 319 390 422 454 564 636 769 793 974 1028 1064 1109 1141 1144 1251 1358 1372 1397 1404 1423 1558 1974 2645 2977 2983 3040 3047 3278 3367", "structure_Å": "C1 0.00 0.00 3.24; H2 -0.71 0.67 3.75; H3 0.20 -0.88 3.86; H4 -0.47 -0.34 2.28; N5 1.25 0.69 3.00; C6 2.33 -0.09 2.52; H7 3.26 0.48 2.43; H8 2.50 -0.94 3.21; H9 1.95 -1.22 1.58; N10 1.07 1.90 2.24; H11 0.24 2.38 2.62; H12 1.88 2.51 2.42; Ir(s) 2.27 -0.47 0.14; Ir(s) 0.89 1.91 0.07"}}, "notes": ["No barrier was sought between the gas and its adsorbed state."], "run_times": ["a search for a fragment's poses with the learned potential PET-MAD (108 atoms): 702 s on 16 vCPUs (AMD EPYC).", "a search for a step's saddles with the learned potential PET-MAD (108 atoms): 642 s on 16 vCPUs (AMD EPYC).", "rev-vdW-DF2 search for a saddle and its ends in our DFT code, with the learned potential PET-MAD choosing the steps, 2 runs (108 atoms): 1,004 to 1,092 s each on 16 vCPUs (AMD EPYC).", "rev-vdW-DF2 relaxation of a slab in our DFT code (96 atoms): 58 s on 16 vCPUs (AMD EPYC).", "rev-vdW-DF2 single point on a slab in our DFT code, with a search for lower electronic states, 3 runs (96 to 108 atoms): 37 to 874 s each on 16 vCPUs (AMD EPYC).", "r²SCAN+rVV10 single point on a slab in our DFT code, with a search for lower electronic states, 2 runs (96 to 108 atoms): 276 to 391 s each on 16 vCPUs (AMD EPYC).", "optB88-vdW single point on a slab in our DFT code, with a search for lower electronic states, 2 runs (96 to 108 atoms): 70 to 143 s each on 16 vCPUs (AMD EPYC).", "RPBE single point on a slab in our DFT code, with a search for lower electronic states, 2 runs (96 to 108 atoms): 52 to 90 s each on 16 vCPUs (AMD EPYC).", "searches for saddles and their ends with a learned potential, and not DFT (108 atoms): 9 s on one shared H100.", "rev-vdW-DF2 force constants of an adsorbate by finite differences in our DFT code, 2 runs (108 atoms): 1,304 to 1,425 s each on 16 vCPUs (AMD EPYC)."]}